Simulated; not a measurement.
{"formula": "Mg3Pd3Ga", "space_group": "R-3m", "property": "Bader charges", "method": {"name": "r²SCAN, with Bader's analysis of the density", "program": "our DFT code", "known_error": "In our tests on over 100 crystals, our DFT code's and VASP's mean charges of an element differed by 0.01 e in the median, and by about 0.3 e at most, in perchlorates, where our DFT code's match a calculation with all the electrons."}, "notes": ["A Bader charge is not an oxidation state: in a salt it's usually smaller, and in an alloy it also counts how the atoms share the space.", "Our own script averages the atoms' charges, and gives any maximum of the density on a bond between two like atoms of a non-metal or metalloid to those atoms.", "Electrons between the atoms, as in an electride, count as an atom's unless the density has a maximum there."], "structure": {"cell": {"a": 8.671, "c": 5.511}, "sites": [["Mg", "9d", 0.5, 0, 0.5], ["Pd", "9e", 0.5, 0, 0], ["Ga", "3b", 0, 0, 0.5]], "relaxed_in": "r²SCAN", "starting_structure": "a calculated one from the Alexandria database"}, "values": {"mean_charges_e": {"Mg": 1.55, "Pd": -1.59, "Ga": 0.12}, "mean_basin_volumes_Å3": {"Mg": 6.3, "Pd": 27.6, "Ga": 18.1}}, "ground_state": {"method": "r²SCAN", "program": "our DFT code", "energy_above_hull_meV_per_atom": 59, "magnetic_order": "none"}, "run_times": {"this_property": ["Our DFT code, r²SCAN single point with Bader charges (7 atoms, 9×9×9 k-mesh): 17 s on 4 vCPUs (AMD EPYC)."]}}